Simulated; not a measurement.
{"formula": "Y3Pt2Ga9", "space_group": "Immm", "property": "phonon spectrum", "method": {"name": "harmonic phonons by finite displacements in r²SCAN", "program": "Our DFT code for the forces and phonopy 4.13 for the interpolation, with our own scripts for the force constants and sums", "known_error": "In our tests of r²SCAN, 11 of 136 crystals with a measured structure had an imaginary mode, and in 7 crystals whose lowest mode was at 20i to 73i cm⁻¹, VASP's lay within 9 cm⁻¹ of it."}, "notes": ["The force constants are from frozen waves at 12 distinct wavevectors, on a superlattice that is at least 16 Å across.", "The k-mesh stands for a supercell 40 Å across, and not the 48 or more that we aim at in a metal, to keep within our limits on one calculation's memory and time.", "The electrons are smeared by 0.15 eV, which weakens any anomaly that comes from the Fermi surface.", "The zone's boundary is listed only where a wave doubles the cell.", "In a metal an imaginary mode can depend on the functional: in our test on a compound without moments, one of about 70i cm⁻¹ in r²SCAN was a real 75 in PBEsol.", "The k-points can move a metal's low modes far: in our tests a denser mesh raised one by half in one metal, and made a large imaginary one real in another.", "The dispersion's lines are in the reciprocal axes of the conventional cell, and run from Γ up to the wave that doubles the primitive cell. A point with * is interpolated, which is least sure for the lowest branches, and can make a real mode imaginary. A mode with * that lies below the lowest calculated one may be the interpolation's own error.", "A negative frequency is an imaginary one.", "Wavevectors q are in the reciprocal axes of the conventional cell.", "The values leave out spin–orbit coupling."], "caution": "Some of these results are doubtful; see the notes after them.", "values": {"has_imaginary_modes": true, "most_imaginary_frequency_cm-1": -38, "most_imaginary_at": "q = (1/2, 1/2, 0)", "highest_frequency_cm-1": 256, "optical_frequencies_at_gamma_cm-1": [24, 64, 68, 73, 78, 82, 91, 96, 98, 105, 107, 109, 117, 119, 120, 127, 129, 133, 135, 138, 143, 150, 155, 160, 162, 172, 175, 185, 188, 197, 199, 202, 208, 211, 212, 216, 220, 242, 243], "frequencies_at_zone_boundary_cm-1": {"q = (1/2, 1/2, 0)": [-38, 49, 59, 75, 82, 84, 87, 88, 90, 91, 94, 95, 103, 111, 112, 114, 116, 123, 125, 132, 134, 136, 150, 153, 156, 159, 162, 168, 170, 173, 183, 185, 187, 189, 190, 195, 208, 208, 230, 230, 254, 256], "q = (1/2, 0, 1/2)": [-36, 49, 59, 73, 80, 83, 89, 90, 91, 94, 94, 97, 99, 110, 110, 114, 118, 125, 125, 134, 136, 145, 148, 149, 155, 159, 165, 169, 171, 172, 174, 182, 189, 189, 191, 198, 200, 212, 232, 233, 253, 254], "q = (0, 1/2, 1/2)": [-3, 45, 48, 50, 55, 76, 76, 76, 84, 94, 99, 100, 102, 104, 112, 112, 112, 114, 126, 131, 134, 136, 136, 145, 152, 153, 158, 164, 170, 180, 184, 187, 192, 202, 204, 207, 213, 215, 216, 217, 240, 242], "q = (0, 0, 1)": [31, 58, 61, 62, 64, 68, 78, 78, 86, 91, 98, 99, 102, 106, 107, 115, 122, 127, 130, 133, 134, 134, 136, 138, 139, 156, 159, 162, 165, 184, 186, 187, 198, 202, 203, 207, 208, 211, 220, 221, 239, 243]}, "dispersion_cm-1": {"(ζ, 0, 0)": {"ζ = 0": [0, 0, 0, 24, 64, 68, 73, 78, 82, 91, 96, 98, 105, 107, 109, 117, 119, 120, 127, 129, 133, 135, 138, 143, 150, 155, 160, 162, 172, 175, 185, 188, 197, 199, 201, 208, 211, 212, 216, 220, 242, 243], "ζ = 1/3*": [-39, 44, 51, 72, 80, 80, 83, 85, 85, 89, 92, 99, 109, 115, 117, 119, 121, 125, 129, 130, 131, 133, 144, 147, 148, 156, 167, 168, 169, 171, 182, 184, 190, 192, 193, 198, 205, 208, 228, 231, 251, 253], "ζ = 1/2": [-36, 50, 59, 73, 81, 84, 84, 85, 89, 93, 94, 102, 103, 111, 112, 113, 117, 123, 124, 134, 136, 145, 147, 147, 152, 166, 166, 171, 171, 172, 173, 179, 185, 190, 193, 197, 207, 209, 232, 232, 252, 255], "ζ = 1": [31, 58, 61, 62, 64, 68, 78, 78, 86, 91, 98, 99, 102, 106, 107, 115, 122, 127, 130, 133, 134, 134, 136, 138, 139, 156, 159, 162, 165, 184, 186, 187, 198, 202, 203, 207, 208, 211, 220, 221, 239, 243]}, "(0, ζ, 0)": {"ζ = 0": [0, 0, 0, 24, 64, 68, 73, 78, 82, 91, 96, 98, 105, 107, 109, 117, 119, 120, 127, 129, 133, 135, 138, 143, 150, 155, 160, 162, 172, 175, 185, 188, 197, 199, 201, 208, 211, 212, 216, 220, 242, 243], "ζ = 1/2": [15, 36, 45, 59, 64, 65, 71, 76, 91, 95, 96, 97, 104, 106, 107, 110, 113, 123, 123, 132, 135, 139, 139, 142, 146, 153, 157, 164, 172, 179, 184, 189, 190, 201, 203, 208, 213, 216, 216, 217, 240, 242], "ζ = 1": [31, 58, 61, 62, 64, 68, 78, 78, 86, 91, 98, 99, 102, 106, 107, 115, 122, 127, 130, 133, 134, 134, 136, 138, 139, 156, 159, 162, 165, 184, 186, 187, 198, 202, 203, 207, 208, 211, 220, 221, 239, 243]}, "(0, 0, ζ)": {"ζ = 0": [0, 0, 0, 24, 64, 68, 73, 78, 82, 91, 96, 98, 105, 107, 109, 117, 119, 120, 127, 129, 133, 135, 138, 143, 150, 155, 160, 162, 172, 175, 185, 188, 197, 199, 201, 208, 211, 212, 216, 220, 242, 243], "ζ = 1/2": [23, 39, 40, 61, 64, 71, 72, 75, 83, 83, 99, 101, 104, 108, 110, 115, 119, 121, 128, 132, 133, 135, 135, 145, 151, 152, 156, 159, 170, 181, 185, 187, 197, 201, 203, 208, 209, 211, 219, 220, 241, 243], "ζ = 1": [31, 58, 61, 62, 64, 68, 78, 78, 86, 91, 98, 99, 102, 106, 107, 115, 122, 127, 130, 133, 134, 134, 136, 138, 139, 156, 159, 162, 165, 184, 186, 187, 198, 202, 203, 207, 208, 211, 220, 221, 239, 243]}}, "density_of_states": {"bin_width_cm-1": 20, "percent_of_modes": [0, 1, 5, 8, 11, 13, 12, 11, 9, 11, 9, 4, 5], "percent_imaginary": 1.9}, "mean_frequency_cm-1": null, "zero_point_energy_meV_per_atom": null, "vibrational_entropy_J_per_K_mol_atoms": null, "isochoric_heat_capacity_J_per_K_mol_atoms": null}, "structure": {"cell": {"a": 4.184, "b": 9.99, "c": 12.248}, "sites": [["Y", "2a", 0, 0, 0], ["Y", "4i", 0, 0, 0.3233], ["Pt", "4h", 0, 0.2287, 0.5], ["Ga", "2d", 0.5, 0, 0.5], ["Ga", "8l", 0, 0.2794, 0.1292], ["Ga", "8l", 0, 0.3748, 0.3312]], "relaxed_in": "r²SCAN", "starting_structure": "a calculated one from the Materials Project"}, "ground_state": {"method": "r²SCAN", "program": "our DFT code", "energy_above_hull_meV_per_atom": 11, "magnetic_order": "none"}, "notes_on_the_results": {"notes": ["The imaginary modes weren't calculated again with more k-points, although too few can make one where the bands are steep.", "There are imaginary modes at 8 of the 12 wavevectors that were calculated. The lowest calculated mode is 38i cm⁻¹ at q = (1/2, 1/2, 0). It has 84% of its kinetic energy on Ga and 15% on Pt. Ga moves furthest. So the crystal, as calculated, would distort at 0 K, unless zero-point motion prevents it. Heat can make such a structure stable, which harmonic phonons can't show.", "The sums over the modes don't count as values, since they need every mode to be real. With every imaginary mode, which is 1.9% of all, taken as a real one of the same size, the sums over the zone give a mean frequency of 140 cm⁻¹, a zero-point energy of 26.0 meV per atom, and at 298 K an entropy of 37.9 and a heat capacity of 23.9 J/(K·mol of atoms)."]}, "run_times": {"this_property": ["Our DFT code, r²SCAN single point (14 atoms, 192 k-points): 23 s on 4 vCPUs (AMD EPYC).", "Our DFT code, r²SCAN single point, 134 runs: from 14 s (14 atoms, 192 k-points) to 5.2 min (56 atoms, 48 k-points) on 16 vCPUs, summing to 4.3 h.", "phonopy, phonon spectrum and thermal properties from given force constants (14 atoms): 2 s on 4 vCPUs (AMD EPYC).", "phonopy, phonon density of states from given force constants (14 atoms): 2 s on 4 vCPUs (AMD EPYC).", "phonopy, phonon dispersion from given force constants (14 atoms): 2 s on 4 vCPUs (AMD EPYC).", "Together these used 69 vCPU-hours."]}}